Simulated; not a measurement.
{"formula": "BiZnF5", "space_group": "C2/c", "property": "Seebeck coefficient against doping and temperature", "of": {"carriers": "electrons"}, "method": {"name": "Boltzmann equation at a constant relaxation time, on HSE06's bands with spin–orbit coupling, as our own script fitted them to its levels and r²SCAN's", "program": "The DFT code and BoltzTraP2 26.3.1", "known_error": "In our only tests with gaps over 1 eV in r²SCAN, on three oxides and TiCoSb, whose gaps reach 2.2 eV, it fell short of all 14 measured coefficients, typically by a third."}, "notes": ["BoltzTraP2 interpolated the bands from 579 k-points that symmetry leaves distinct, and misses further points near the edges by about 1 meV.", "Each mass is that of one parabolic band with as many electrons and the same conductivity or Seebeck coefficient.", "The values without an axis are for grains of all orientations side by side. In so low a symmetry the axes are the conductivity's principal ones, which are found anew at each doping and temperature.", "While one sign of carrier conducts, the coefficient depends on how the relaxation time changes with energy, and not on its length. The second set of values has scattering in proportion to the density of states, which in doped crystals missed measurements by more, nearly always falling short, and sometimes had the wrong sign.", "The highest power factor is sought among the dopings of 10¹⁷ to 10²¹ per cm³ that give the coefficient the carriers' own sign, and leave the Fermi level within 0.5 eV of the gap.", "Doping only moves the Fermi level in the static crystal's bands, which is crude at 10²¹ per cm³. Phonon drag and polarons are left out, and whether the crystal can be so doped or so heated isn't calculated.", "The remaining notes are on the crystal's structure and ground state.", "Without spin–orbit coupling, the gap in r²SCAN of a compound of Pb, Bi or Po can be far wider than the real one, as it is in PbTe and Bi₂Te₃.", "With spin–orbit coupling a gap in r²SCAN is usually too narrow, so it needn't be nearer the real one than the gap without."], "caution": "The crystal's structure or ground state is in some doubt; see the notes after the results.", "structure": {"cell": {"a": 9.16, "b": 6.74, "c": 7.724, "beta": 114.88}, "sites": [["Bi", "4e", 0, 0.4465, 0.25], ["Zn", "4a", 0, 0, 0], ["F", "4e", 0, 0.0918, 0.25], ["F", "8f", 0.0033, 0.3071, 0.9582], ["F", "8f", 0.2357, 0.0091, 0.6194]], "relaxed_in": "r²SCAN", "starting_structure": "a calculated one from the Alexandria database"}, "values": {"net_doping_per_cm3": [1e+18, 1e+19, 1e+20, 1e+21], "seebeck_coefficient_microvolt_per_K": {"300 K": [-581, -384, -195, -59], "600 K": [-671, -473, -278, -103], "900 K": [-717, -518, -321, -132]}, "seebeck_coefficient_with_scattering_by_density_of_states_microvolt_per_K": {"300 K": [-523, -326, -143, -12], "600 K": [-610, -412, -218, -47], "900 K": [-660, -462, -265, -79]}, "seebeck_coefficient_by_axis_microvolt_per_K": {"best conducting": {"300 K": [-584, -387, -199, -68], "600 K": [-680, -481, -287, -113], "900 K": [-725, -527, -330, -140]}, "second": {"300 K": [-572, -375, -185, -70], "600 K": [-681, -483, -289, -115], "900 K": [-728, -529, -332, -142]}, "third": {"300 K": [-586, -389, -201, -30], "600 K": [-647, -449, -252, -65], "900 K": [-687, -488, -290, -97]}}, "conductivity_over_relaxation_time_1e18_per_ohm_m_s": {"300 K": [0.021, 0.21, 2.0, 15], "600 K": [0.017, 0.17, 1.7, 13], "900 K": [0.013, 0.13, 1.3, 10]}, "conductivity_over_relaxation_time_by_axis_1e18_per_ohm_m_s": {"best conducting": {"300 K": [0.025, 0.25, 2.5, 20], "600 K": [0.022, 0.22, 2.1, 18], "900 K": [0.017, 0.17, 1.7, 14]}, "second": {"300 K": [0.02, 0.2, 1.9, 15], "600 K": [0.015, 0.15, 1.5, 13], "900 K": [0.012, 0.12, 1.2, 10]}, "third": {"300 K": [0.018, 0.18, 1.7, 11], "600 K": [0.014, 0.14, 1.4, 8.6], "900 K": [0.0096, 0.096, 0.92, 6.3]}}, "fermi_level_above_the_conduction_band_bottom_eV": {"300 K": [-0.11, -0.05, 0.02, 0.15], "600 K": [-0.28, -0.16, -0.04, 0.13], "900 K": [-0.48, -0.3, -0.12, 0.09]}, "conductivity_mass_in_electron_masses": {"300 K": [1.3, 1.3, 1.4, 1.8], "600 K": [1.6, 1.7, 1.7, 2.2], "900 K": [2.2, 2.2, 2.2, 2.8]}, "seebeck_mass_in_electron_masses": {"300 K": [2.0, 2.0, 2.0, 2.0], "600 K": [2.0, 2.0, 2.0, 1.9], "900 K": [1.9, 1.9, 1.9, 1.7]}, "highest_power_factor_over_relaxation_time_1e10_W_per_m_K2_s": {"300 K": 8.3, "600 K": 17, "900 K": 20}, "doping_at_that_power_factor_per_cm3": {"300 K": 2e+20, "600 K": 4e+20, "900 K": 5e+20}, "seebeck_coefficient_at_that_power_factor_microvolt_per_K": {"300 K": -146, "600 K": -168, "900 K": -184}, "gap_of_these_bands_eV": 5.0}, "ground_state": {"method": "r²SCAN", "program": "dft", "energy_above_hull_meV_per_atom": 61, "magnetic_order": "none"}, "notes_on_the_results": {"notes": ["The bands are r²SCAN's, corrected by a fit to HSE06's own levels at 38 k-points. Near the edges the fit misses a point that is left out of it by about 7 meV, on average.", "The bands have a gap of 5.00 eV, against a gap of 3.88 eV in r²SCAN with spin–orbit coupling.", "Within 0.3 eV of their bottom, the conduction bands have minima at the zone-boundary point k = (0.5, 0.5, 0) (2 valleys). Here k is in the reciprocal axes of the conventional cell. Valleys with a barrier of under 15 meV between them count as one.", "The remaining notes are on the crystal's structure and ground state.", "Learned potentials relaxed some other structures of this formula and put them higher, and DFT didn't calculate them, so one may still be lower."]}, "run_times": {"this_property": ["r²SCAN+SOC single point with band energies, 10 runs (14 atoms, 48 k-points): from 9 s (bands at 12 k-points) to 35 s (bands at 96 k-points) on 16 vCPUs, summing to 4.0 min.", "Gaussian-process model of a hybrid's correction to the bands, 3 runs: 2 s each on 4 vCPUs (AMD EPYC), summing to 6 s.", "HSE06+SOC single point with band energies, 2 runs (14 atoms, 18 k-points, light settings): 68 s (bands at 12 k-points) and 99 s (bands at 18 k-points) on 16 vCPUs (AMD EPYC).", "BoltzTraP2, band interpolation and Boltzmann transport (14 atoms, 4 bands, 579 irreducible k-points): 7 s on 4 vCPUs (AMD EPYC).", "BoltzTraP2, band interpolation and search for valleys (14 atoms, 4 bands, 579 irreducible k-points): 5 s on 4 vCPUs (AMD EPYC).", "Together these used 1.8 vCPU-hours."]}}